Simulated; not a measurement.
{"material": "amorphous SiO₂/largely crystalline HfO₂ with an oxide layer of Ti, at 3.6×10¹⁴ cations/cm²", "family": "thinner and thicker dipole layers between amorphous silica and largely crystalline hafnia", "design": {"dopant": "Ti", "codopant": null, "share": 50, "cations": 4}, "added_cations_1e14_per_cm2": {"Ti": 3.63}, "method": "Learned potentials made this structure. NEP89 quenched the two films, and PET-MAD relaxed them, and then, with every mass set to 25 u, melted the middle of the stack at 5000 K, held it at 3200 K for 4.5 ps, cooled it to 1400 K in 9 ps and then to 100 K, and relaxed it. r²SCAN at 500 eV (PAW, Γ point, dipole correction) then relaxed it for up to 12 steps, towards 0.12 eV/Å. Atoms tagged 0 stayed where the potentials put them, and those tagged 2 moved as one body. The undoped stacks' and crystalline oxides' values were calculated beforehand in the DFT code, with the same PAW files. A threshold shift is the vacuum step of a blank, which is the same stack with a layer of HfO₂, less this stack's. The blank's layer has as many cations as this one. What HSE06 adds to the blank is taken from a blank with eight. No cell was tested for whether bonds still join the silica to the hafnia.", "check_against_measurements": "At this dose the method failed its check. With La, Al and Y, mean shifts from the blank were 0.165 V off, where predicting no shift gives 0.166, though the three came out in the measured order. From the stack with no layer, which wasn't the check's zero, they were 0.05 V off. The measured values were interpolated or scaled from other doses, and the other elements and quantities are unchecked at this one. Measured with Ti alone, in other stacks: about +0.25 V for 1 nm of its oxide (Maeng et al., Applied Physics Letters 96, 082905, 2010).", "limits": "There is no silicon channel, gate metal or fixed charge, and the layer was put at the interface by hand. The potentials have no explicit long-range electrostatics. PET-MAD's energies favour large dipoles more than r²SCAN's do, so it probably exaggerates differences between layers. The slab's free faces can set its gap. The melt's height is fixed by an assumed volume for each oxide, which the added thickness mostly repeats.", "note": "This is one small glass. Its step scatters from glass to glass by 0.6 to 1.2 V, depending on the layer, so only the mean of many is a prediction. A state's shares are as the DFT code divides it among the atoms, and another division would give other shares.", "zero_of_the_shifts": "The blank only adds HfO₂ to HfO₂, which should shift nothing, yet its vacuum step lies 0.21 ± 0.05 V from that of the stack with no layer, for an unknown cause. So the zero of these shifts is unsure by about that much, and those from the blank were mostly more negative than the measured ones. This layer's mean shift is negative from the blank and positive from the stack with no layer, so the calculation doesn't show which way it moves a threshold.", "threshold_shift_of_all_cells_V": {"mean": -0.083, "standard_error": 0.065, "cells": 126, "mean_from_the_stack_with_no_layer": 0.122}, "r2SCAN": {"vacuum_step_hafnia_less_silica_eV": -1.057, "slab_gap_eV": 3.172, "highest_filled_state_shares": {"Si": 0.0, "O": 0.94, "Hf": 0.05, "Ti": 0.01}, "lowest_empty_state_shares": {"Si": 0.01, "O": 0.23, "Hf": 0.02, "Ti": 0.74}, "threshold_shift_V": -0.656, "largest_force_left_eV_per_angstrom": 0.083, "dopants": {"Ti": {"effective_coordination_number": 4.28, "oxygen_bond_angstrom": 1.848, "share_of_its_oxygens_on_Si": 0.35, "share_of_its_oxygens_on_Hf": 0.76}}, "Si_O_Si_bridges": 40, "oxygens_on_one_Si": 16, "O_O_bonds": 0}, "structure_from_the_learned_potentials": {"cell_angstrom": [10.5, 10.5, 28.0], "elements": "Si O Si O O O O Si Si Si O Si Si O O O O O Si O O O Si Si O O Si O O Si Si O Si O O O O O Si O O Si O O O O O Si Si O O O O Si Si O O O O O O Si Si O O O O Si O Si O O O Hf Hf O Hf Hf O Hf Hf O O O O O O O O O Hf Hf Hf O O O O O O O Hf Hf Hf Hf O O O O Hf O O O Hf O O Hf O O O O O Hf O O O O O Hf O O O O Hf O Hf Hf Hf Hf O O O O O Hf O O Ti O O Ti O O O O Ti Ti", "tags": "111110010000110110011101010101100001001110000101001011000001110010111011222111211211211111222111121211121212111112122212112122121112111112111221111111111111", "positions_angstrom": [[6.479, 6.854, 9.71], [0.69, 9.78, 12.177], [1.947, 4.52, 10.666], [1.956, 10.205, 15.398], [7.102, 0.283, 9.597], [4.228, 0.771, 6.011], [3.615, 0.023, 8.365], [10.129, 6.122, 10.086], [8.544, 1.323, 6.127], [1.654, 8.799, 6.631], [7.317, 7.693, 6.108], [6.32, 3.353, 6.163], [7.824, 4.466, 10.821], [7.32, 3.226, 9.923], [10.498, 6.438, 8.552], [6.763, 5.676, 10.797], [9.199, 4.814, 10.081], [3.289, 8.769, 6.462], [4.272, 9.977, 6.98], [6.981, 8.146, 10.577], [1.457, 2.461, 15.192], [8.737, 9.248, 12.436], [1.027, 1.058, 5.842], [5.903, 3.053, 9.165], [3.034, 5.487, 8.028], [5.183, 1.926, 10.066], [7.544, 6.204, 6.751], [9.347, 7.293, 10.845], [8.376, 9.32, 7.991], [6.274, 9.998, 16.06], [6.119, 0.754, 10.745], [3.107, 3.1, 7.137], [0.102, 6.146, 6.972], [7.594, 2.522, 5.578], [7.888, 10.376, 5.711], [10.304, 1.716, 11.777], [9.104, 5.886, 6.444], [1.35, 9.315, 8.173], [2.511, 1.168, 15.122], [9.714, 10.494, 9.955], [0.927, 5.744, 10.936], [2.081, 4.222, 7.672], [1.308, 1.248, 7.448], [0.946, 4.78, 6.665], [2.177, 1.953, 5.064], [3.135, 1.362, 13.654], [8.712, 1.345, 7.771], [8.141, 7.923, 11.724], [7.343, 9.203, 6.711], [6.665, 4.953, 6.17], [8.656, 6.742, 15.865], [1.139, 9.95, 5.584], [6.544, 8.525, 15.363], [4.084, 5.61, 9.237], [8.544, 0.18, 8.895], [5.803, 9.532, 7.103], [6.145, 2.661, 7.641], [0.892, 7.412, 6.323], [7.179, 6.339, 8.329], [8.049, 4.033, 12.353], [1.593, 3.806, 9.212], [0.377, 0.402, 11.031], [2.012, 0.276, 8.559], [4.918, 3.121, 5.326], [3.371, 5.29, 10.63], [10.025, 1.533, 5.482], [1.686, 0.665, 10.093], [10.187, 8.999, 13.232], [5.151, 4.438, 9.037], [3.613, 2.255, 5.837], [4.905, 7.003, 9.346], [5.057, 10.406, 11.607], [2.017, 9.687, 21.087], [9.023, 8.015, 22.217], [0.284, 5.579, 20.609], [9.645, 9.107, 17.812], [9.043, 2.75, 20.113], [5.038, 1.102, 13.207], [9.033, 4.589, 21.115], [3.856, 5.853, 15.798], [5.244, 7.662, 18.246], [7.274, 6.77, 22.345], [5.564, 5.948, 14.4], [7.519, 1.04, 19.722], [5.521, 1.623, 21.792], [0.325, 6.434, 18.711], [7.334, 3.931, 15.523], [4.474, 3.784, 15.483], [0.004, 7.441, 13.506], [5.141, 9.724, 17.198], [3.764, 0.288, 21.624], [7.265, 0.287, 21.636], [5.521, 8.024, 22.211], [5.806, 0.404, 14.816], [5.683, 5.745, 17.093], [10.374, 0.827, 16.873], [4.02, 1.014, 19.729], [3.776, 9.21, 22.927], [0.036, 4.316, 13.731], [9.024, 1.619, 21.808], [0.186, 6.137, 15.058], [8.673, 2.209, 12.727], [3.381, 10.498, 18.037], [3.784, 5.582, 20.608], [3.745, 8.781, 19.045], [2.023, 1.623, 21.79], [5.546, 2.847, 17.948], [2.012, 7.117, 20.411], [7.03, 4.15, 17.491], [3.699, 3.618, 19.535], [7.07, 1.24, 12.022], [10.251, 4.625, 16.319], [1.867, 2.712, 20.053], [5.534, 4.596, 21.104], [0.824, 7.553, 16.367], [0.263, 0.285, 21.635], [5.514, 7.116, 20.405], [3.773, 6.768, 22.348], [7.921, 5.56, 18.593], [0.269, 9.205, 22.936], [2.217, 1.954, 18.213], [8.83, 0.393, 18.169], [7.263, 9.208, 22.936], [1.693, 9.464, 17.903], [2.033, 4.593, 21.106], [0.274, 6.765, 22.354], [7.213, 3.592, 19.707], [7.289, 5.58, 20.607], [0.246, 3.726, 19.557], [8.964, 1.988, 14.588], [3.744, 6.249, 18.797], [5.522, 9.688, 21.075], [9.953, 2.7, 16.105], [3.62, 7.558, 16.696], [3.602, 3.165, 17.364], [8.979, 7.216, 18.018], [5.462, 2.701, 20.085], [2.02, 8.019, 22.216], [3.633, 1.35, 16.303], [7.656, 7.067, 13.038], [0.0, 1.165, 19.773], [9.026, 7.112, 20.409], [9.017, 9.683, 21.09], [2.114, 7.469, 18.267], [5.495, 3.019, 13.086], [2.673, 4.836, 17.019], [1.67, 3.829, 13.722], [7.537, 0.173, 16.753], [2.222, 5.475, 14.466], [0.454, 9.555, 16.309], [8.717, 2.612, 17.809], [7.188, 8.072, 18.282], [10.02, 9.631, 14.715], [2.039, 3.556, 11.951], [7.169, 6.991, 14.77], [5.896, 4.107, 14.421]]}, "structure_after_r2SCAN": {"cell_angstrom": [10.5, 10.5, 28.0], "elements": "Si O Si O O O O Si Si Si O Si Si O O O O O Si O O O Si Si O O Si O O Si Si O Si O O O O O Si O O Si O O O O O Si Si O O O O Si Si O O O O O O Si Si O O O O Si O Si O O O Hf Hf O Hf Hf O Hf Hf O O O O O O O O O Hf Hf Hf O O O O O O O Hf Hf Hf Hf O O O O Hf O O O Hf O O Hf O O O O O Hf O O O O O Hf O O O O Hf O Hf Hf Hf Hf O O O O O Hf O O Ti O O Ti O O O O Ti Ti", "tags": "111110010000110110011101010101100001001110000101001011000001110010111011222111211211211111222111121211121212111112122212112122121112111112111221111111111111", "positions_angstrom": [[6.457, 6.852, 9.698], [0.666, 9.74, 12.086], [1.895, 4.551, 10.656], [1.822, 10.444, 15.82], [7.109, 0.295, 9.61], [4.228, 0.771, 6.011], [3.615, 0.023, 8.365], [10.093, 6.157, 10.087], [8.544, 1.323, 6.127], [1.654, 8.799, 6.631], [7.317, 7.693, 6.108], [6.32, 3.353, 6.163], [7.798, 4.454, 10.812], [7.307, 3.226, 9.896], [10.498, 6.438, 8.552], [6.75, 5.679, 10.79], [9.187, 4.83, 10.115], [3.289, 8.769, 6.462], [4.272, 9.977, 6.98], [6.935, 8.172, 10.528], [1.255, 2.597, 15.132], [8.655, 9.338, 12.367], [1.027, 1.058, 5.842], [5.886, 3.054, 9.156], [3.034, 5.487, 8.028], [5.136, 1.918, 10.01], [7.544, 6.204, 6.751], [9.287, 7.325, 10.835], [8.376, 9.32, 7.991], [5.852, 10.075, 15.903], [6.023, 0.707, 10.688], [3.107, 3.1, 7.137], [0.102, 6.146, 6.972], [7.594, 2.522, 5.578], [7.888, 10.376, 5.711], [10.192, 1.667, 11.812], [9.104, 5.886, 6.444], [1.35, 9.315, 8.173], [2.32, 1.308, 15.122], [9.73, 10.494, 9.918], [0.914, 5.811, 10.918], [2.081, 4.222, 7.672], [1.308, 1.248, 7.448], [0.946, 4.78, 6.665], [2.177, 1.953, 5.064], [2.792, 1.2, 13.601], [8.712, 1.345, 7.771], [8.071, 7.977, 11.696], [7.343, 9.203, 6.711], [6.665, 4.953, 6.17], [8.32, 6.834, 15.809], [1.139, 9.95, 5.584], [6.196, 8.57, 15.318], [4.068, 5.601, 9.249], [8.544, 0.18, 8.895], [5.803, 9.532, 7.103], [6.145, 2.661, 7.641], [0.892, 7.412, 6.323], [7.179, 6.339, 8.329], [7.952, 3.943, 12.324], [1.569, 3.822, 9.206], [0.357, 0.424, 11.01], [2.012, 0.276, 8.559], [4.918, 3.121, 5.326], [3.348, 5.264, 10.639], [10.025, 1.533, 5.482], [1.672, 0.714, 10.083], [10.107, 9.084, 13.159], [5.137, 4.438, 9.042], [3.613, 2.255, 5.837], [4.881, 6.994, 9.346], [4.885, 10.346, 11.431], [1.599, 9.81, 20.958], [8.605, 8.138, 22.088], [-0.134, 5.702, 20.48], [9.184, 9.234, 17.61], [8.636, 2.876, 19.989], [4.667, 1.094, 12.99], [8.614, 4.712, 20.986], [3.56, 6.081, 15.652], [4.854, 7.848, 18.155], [6.855, 6.893, 22.216], [5.242, 6.06, 14.211], [7.086, 1.155, 19.585], [5.103, 1.746, 21.662], [-0.099, 6.569, 18.594], [6.886, 4.047, 15.376], [4.022, 3.976, 15.302], [-0.228, 7.52, 13.469], [4.733, 9.848, 17.054], [3.346, 0.411, 21.495], [6.847, 0.41, 21.507], [5.102, 8.147, 22.082], [5.395, 0.374, 14.592], [5.322, 5.913, 16.933], [9.974, 0.92, 16.842], [3.514, 1.181, 19.578], [3.357, 9.333, 22.798], [-0.2, 4.473, 13.678], [8.605, 1.742, 21.678], [-0.111, 6.246, 15.035], [8.5, 2.109, 12.71], [2.914, 10.609, 17.827], [3.365, 5.705, 20.478], [3.35, 8.954, 18.917], [1.604, 1.746, 21.66], [5.144, 3.063, 17.829], [1.594, 7.239, 20.282], [6.663, 4.263, 17.351], [3.271, 3.767, 19.401], [6.842, 1.212, 12.039], [9.918, 4.745, 16.283], [1.449, 2.808, 19.902], [5.116, 4.719, 20.975], [0.511, 7.701, 16.284], [-0.156, 0.408, 21.505], [5.096, 7.238, 20.276], [3.355, 6.891, 22.219], [7.482, 5.703, 18.469], [-0.149, 9.328, 22.807], [1.752, 2.181, 17.981], [8.331, 0.517, 18.008], [6.844, 9.331, 22.807], [1.201, 9.531, 17.984], [1.614, 4.716, 20.977], [-0.144, 6.887, 22.225], [6.806, 3.71, 19.593], [6.87, 5.703, 20.478], [-0.17, 3.858, 19.425], [8.746, 2.148, 14.589], [3.385, 6.389, 18.677], [5.104, 9.811, 20.946], [9.752, 2.813, 16.099], [3.245, 7.748, 16.583], [3.195, 3.398, 17.243], [8.554, 7.358, 17.978], [5.035, 2.832, 19.949], [1.601, 8.142, 22.087], [3.49, 1.616, 16.223], [7.49, 7.175, 13.006], [-0.376, 1.317, 19.67], [8.608, 7.235, 20.28], [8.599, 9.806, 20.961], [1.729, 7.556, 18.153], [5.126, 3.016, 12.964], [2.303, 5.1, 16.862], [1.435, 4.015, 13.688], [7.096, 0.334, 16.553], [1.924, 5.692, 14.349], [0.113, 9.677, 16.347], [8.324, 2.733, 17.684], [6.802, 8.289, 18.259], [10.042, 9.848, 14.578], [1.888, 3.604, 11.959], [6.854, 7.052, 14.693], [5.477, 4.188, 14.26]]}, "run_times": ["melt and quench of 2 cells with the learned potential PET-MAD, 64 runs (156 atoms): 2,020 to 5,730 s each on 4 vCPUs (AMD EPYC, Intel Xeon).", "r²SCAN relaxation, 128 runs (156 atoms): 102 to 724 s each on 16 vCPUs (AMD EPYC, Intel Xeon).", "HSE06 single point, 4 runs (156 atoms): 364 to 575 s each on 16 vCPUs (AMD EPYC)."]}